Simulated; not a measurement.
{"formula": "IrPdZnAl", "space_group": "P4mm", "property": "relaxed structure and formation energy", "method": {"name": "r²SCAN", "program": "our DFT code", "known_error": "On alloys and other crystals with few anions or none in our tests, it missed measured formation enthalpies by 0.05 eV per atom and volumes by 1.5% on average. Its competing phases and elements may have used any of our builds. Put on one zero, their energies agreed within 0.13 meV per atom in nine of ten, but about one magnetic run in fifty ended in another state."}, "notes": ["A learned potential took the relaxation's first steps, and DFT finished it. No distortion of lower symmetry was looked for, except any that an order of spins or orbitals brings, so the crystal may be unstable against one.", "The values with spin–orbit coupling rest on a further run, with no atom moved. All the others leave it out. In our tests on six compounds, our DFT code and VASP differed by 0.01 eV per atom on average in the coupling's effect on the formation energy.", "The hull is built from a list of measured and predicted phases of these elements, in the same method. Most of those were relaxed by a learned potential and then loosely by DFT, which in a few left the potential's cell as it was.", "In our tests the cohesive energies of 22 transition metals missed by 0.4 eV per atom on average, and a compound carries its elements' errors in proportion.", "The states at the Fermi level are averaged over about 0.1 eV.", "Our list of phases has no other structure of this formula, so none was compared."], "structure": {"cell": {"a": 3.023, "c": 5.999}, "sites": [["Ir", "1a", 0, 0, 0], ["Pd", "1a", 0, 0, 0.4883], ["Zn", "1b", 0.5, 0.5, 0.7442], ["Al", "1b", 0.5, 0.5, 0.2329]], "relaxed_in": "r²SCAN", "before_relaxation": {"source": "a calculated one from the Alexandria database", "space_group": "P4mm", "cell": {"a": 3.005, "c": 6.27}, "sites": [["Ir", "1a", 0, 0, 0], ["Pd", "1a", 0, 0, 0.4823], ["Zn", "1b", 0.5, 0.5, 0.7432], ["Al", "1b", 0.5, 0.5, 0.2293]]}}, "values": {"formation_energy_eV_per_atom": -0.741, "energy_above_hull_meV_per_atom": 76, "cohesive_energy_eV_per_atom": 4.81, "band_gap_eV": 0.0, "states_at_fermi_level_per_eV_per_atom": 0.21, "unenhanced_sommerfeld_coefficient_mJ_per_K2_per_mol_of_atoms": 0.49, "density_g_per_cm3": 11.85, "volume_Å3_per_atom": 13.7, "magnetic_order": "none", "formation_energy_with_spin_orbit_eV_per_atom": -0.726, "band_gap_with_spin_orbit_eV": 0.0, "states_at_fermi_level_with_spin_orbit_per_eV_per_atom": 0.2, "dimensions_of_bonding": 3, "is_polar": true, "nearest_neighbours_Å": {"Ir–Al": 2.55, "Ir–Zn": 2.63, "Pd–Al": 2.63}, "neighbours": {"Ir": "4 Al at 2.55 Å, 4 Zn at 2.63 Å, 2 Pd at 2.93 and 3.07 Å and 4 Ir at 3.02 Å", "Pd": "4 Al at 2.63 Å, 4 Zn at 2.63 Å, 2 Ir at 2.93 and 3.07 Å and 4 Pd at 3.02 Å", "Zn": "4 Ir at 2.63 Å, 4 Pd at 2.63 Å, 2 Al at 2.93 and 3.07 Å and 4 Zn at 3.02 Å", "Al": "4 Ir at 2.55 Å, 4 Pd at 2.63 Å, 2 Zn at 2.93 and 3.07 Å and 4 Al at 3.02 Å"}, "lowest_mixture_of_other_formulas": [{"formula": "IrAl", "space_group": "Pm-3m", "share_of_atoms": 0.5, "formation_energy_eV_per_atom": -1.037, "structure_is_from": "the Materials Project"}, {"formula": "PdZn", "space_group": "P4/mmm", "share_of_atoms": 0.5, "formation_energy_eV_per_atom": -0.596, "structure_is_from": "the Materials Project"}], "energy_above_that_mixture_meV_per_atom": 76}, "notes_on_the_results": {"notes": ["The formation energy is relative to fcc Ir, fcc Pd (ferromagnetic in r²SCAN, unlike the real metal; the moments lower that metal by about 10 meV per Pd atom), hcp Zn and fcc Al.", "No lower state came from starting with parallel spins."]}, "run_times": {"relaxation_and_ground_state": ["The learned potential PET-MAD, first guess at the structure, which DFT may not use (4 atoms): 11 s on 4 vCPUs (Intel Xeon).", "Our DFT code, r²SCAN single point, 4 runs (4 atoms): from 7 s (512 k-points, light settings) to 10 s (512 k-points, spin-polarised, light settings) on 4 vCPUs (AMD EPYC), summing to 32 s.", "Our DFT code, r²SCAN relaxation (4 atoms, 648 k-points, 5 steps): 12 s on 4 vCPUs (AMD EPYC).", "Our DFT code, r²SCAN relaxation (4 atoms, 3,872 k-points, 5 steps): 14 s on 16 vCPUs (AMD EPYC).", "Our DFT code, r²SCAN single point with band energies (4 atoms, 810 k-points, bands at 337 k-points): 15 s on 4 vCPUs (AMD EPYC).", "Our DFT code, r²SCAN single point with density of states (4 atoms, 2,744 k-points): 28 s on 4 vCPUs (AMD EPYC).", "Our DFT code, r²SCAN+SOC single point with density of states (4 atoms, 2,744 k-points): 14 s on 16 vCPUs (AMD EPYC).", "Together these used 14 vCPU-minutes."]}}